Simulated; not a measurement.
{"formula": "Y3MnAu5", "space_group": "R-3", "property": "Mössbauer parameters", "of": {"nucleus": "197Au"}, "method": {"name": "r²SCAN", "program": "dft", "known_error": "Those of linear gold(I) were 11 to 38% too small, and those of square-planar gold(III) up to 1.9 mm/s off, most of all where the measured one is near zero. These runs use the DFT code's usual PAW data, as the ground state did."}, "notes": ["The hyperfine field rests on the calculated magnetic order, leaves out its orbital and dipolar parts, which can be as large, and isn't given as a value. It has hardly been tested at this nucleus, and may be several times off.", "Spin–orbit coupling is left out, which can move the gradients at and beside Au. In our tests it moved some heavy elements' by next to nothing, and Bi's in Bi₂Se₃ by over half.", "The gradients are those of the magnetic state, whose order, uneven filling of the orbitals or slight distortion can give a site a gradient or an asymmetry that the structure's symmetry forbids.", "The line was fitted to shifts from −1.47 to +2.45 mm/s, so one outside that range may be further off.", "The remaining notes are on the crystal's structure and ground state.", "r²SCAN can give a metal moments that are too large, or that the real one lacks, and can choose the wrong order."], "caution": "The crystal's structure or ground state is in some doubt; see the notes after the results.", "structure": {"cell": {"a": 8.513, "c": 18.156}, "sites": [["Y", "18f", 0.0104, 0.289, 0.0987], ["Mn", "6c", 0, 0, 0.3462], ["Au", "3a", 0, 0, 0], ["Au", "3b", 0, 0, 0.5], ["Au", "6c", 0, 0, 0.1992], ["Au", "18f", 0.004, 0.3863, 0.9367]], "relaxed_in": "r²SCAN", "starting_structure": "a measured one from the Crystallography Open Database"}, "values": {"sites": {"Au1": {"isomer_shift_mm_per_s": null, "quadrupole_splitting_mm_per_s": 1.0, "Vzz_1e21_V_per_m2": 9.43, "asymmetry": 0, "Vzz_axis": "along c", "contact_hyperfine_field_T": null}, "Au2": {"isomer_shift_mm_per_s": null, "quadrupole_splitting_mm_per_s": -0.57, "Vzz_1e21_V_per_m2": -5.37, "asymmetry": 0, "Vzz_axis": "along c (towards a neighbouring Mn)", "contact_hyperfine_field_T": null}, "Au3": {"isomer_shift_mm_per_s": null, "quadrupole_splitting_mm_per_s": 1.25, "Vzz_1e21_V_per_m2": 11.8, "asymmetry": 0, "Vzz_axis": "along c (towards a neighbouring Mn)", "contact_hyperfine_field_T": null}, "Au4": {"isomer_shift_mm_per_s": null, "quadrupole_splitting_mm_per_s": 2.23, "Vzz_1e21_V_per_m2": 20.4, "asymmetry": 0.43, "Vzz_axis": "at 78° to its shortest bond (to Mn)", "contact_hyperfine_field_T": null}}}, "ground_state": {"method": "r²SCAN", "program": "dft", "energy_above_hull_meV_per_atom": 16, "magnetic_order": "antiferromagnetic", "kind_of_order_is_decided_in_this_method": false}, "notes_on_the_results": {"notes": ["The parameters are for atoms at rest. Velocities are for the γ ray of 77.3 keV. The splitting has the sign of eQVzz, for the ground level's tabulated quadrupole moment Q of +547 mb (Stone, IAEA, INDC(NDS)-0833, 2021). A site's number counts its element's sites in the structure's order.", "At Au1 the isomer shift comes out as +6.98 mm/s.", "At Au1 the calculation gives a contact hyperfine field of size 25.8 T.", "At Au2 the isomer shift comes out as +3.78 mm/s.", "At Au2 the calculation gives a contact hyperfine field of zero.", "At Au3 the isomer shift comes out as +5.68 mm/s.", "At Au3 the calculation gives a contact hyperfine field of size 2.7 T.", "At Au4 the isomer shift comes out as +5.99 mm/s.", "At Au4 the calculation gives a contact hyperfine field of size 24.6 T.", "By Löwdin's projections in the DFT code, Au1's d orbitals hold 9.62 electrons, and dxy + dx²−y² − (dxz + dyz)/2 − dz² is 0.00, with z along the axis of Vzz; Au3's d orbitals hold 9.62 electrons, and dxy + dx²−y² − (dxz + dyz)/2 − dz² is 0.00, with z along the axis of Vzz; Au4's d orbitals hold 9.63 electrons, and dxy + dx²−y² − (dxz + dyz)/2 − dz² is +0.01, with z along the axis of Vzz. These counts move charge from anions to cations, so they compare only between sites with like neighbours, and to about 0.03 electron. A positive imbalance makes Vzz more positive, but uneven p orbitals, which aren't counted, often outweigh it.", "The isomer shift is against a source in Pt, from the density at the nucleus by a straight line that is fitted to the measured shifts of 12 sites. It misses those by nearly a fifth of their range, so the shift isn't given as a value.", "The remaining notes are on the crystal's structure and ground state.", "The magnetic order is undecided, since the lowest states are too close to rank with confidence."]}, "run_times": {"this_property": ["r²SCAN single point with electric field gradients (36 atoms, 196 k-points, spin-polarised): 5.8 min on 16 vCPUs (Intel Xeon).", "r²SCAN single point with electric field gradients on a coarser k-mesh as a check (36 atoms, 81 k-points, spin-polarised): 1.9 min on 16 vCPUs (Intel Xeon).", "r²SCAN single point (36 atoms, 200 k-points, spin-polarised): 5.0 min on 16 vCPUs (AMD EPYC).", "Together these used 3.4 vCPU-hours."]}}